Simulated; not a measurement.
{"step": "Hf(NH)I* → Hf(NH)* + I*", "face": "HfN(100)", "about": "Part of a network of reactions for the thermal atomic layer deposition of HfN on itself. The slab was cut from the crystal at rev-vdW-DF2's lattice (a = 4.529 Å), and is 6.9 Å thick, with its lowest 50% of atoms held and Hf and N outermost. In rev-vdW-DF2 it had the lowest surface energy of 6 endings with the film's own formula, of 6 low-index faces that aren't polar, each in its smallest cell. In rev-vdW-DF2's tests of this slab with Cl, CO and an adatom, a finer k-mesh than the energies' moved an energy of adsorption by up to 0.02 eV (1.1%), a wider cell (where the site was the same) by 0.01 eV (0.6%), and more held layers by 0.07 eV (3.0%), where the percentages are of those energies' mean size. Its low work function can bring the program's warning of density in the vacuum, but 7.5 Å more vacuum moved the energies of NH₃, NH₂ and Br by at most 0.001 eV (0.1% of their binding). Vibrations are taken on a rigid slab, so by the reduced mass the stretch of a bond to one of its N, other than H's, can be a quarter or more too low.", "method": "Plane-wave PAW DFT in our DFT code. rev-vdW-DF2 made the structures and vibrations, from starts that learned potentials proposed, and r²SCAN+rVV10, optB88-vdW and RPBE are single points on those structures. optB88-vdW is close kin to rev-vdW-DF2, so their agreement shows little, and RPBE has no dispersion, so it binds large fragments too weakly. A star marks what is adsorbed. Each fragment is alone in its cell on a clean face, where a film that grows is crowded and rough. Energies are electronic, with no zero-point energy unless they say so. The slab is Hf40N40, with its lowest 40 atoms held, in a cell of 1.03 nm² by 22.5 Å, with a dipole correction. Its k-mesh is 2×2 shifted for structures and 3×3 for energies, which are extrapolated from a Gaussian smearing of 0.2 eV. Each energy had a search for lower electronic states. rev-vdW-DF2's also tested for a magnet, and the other methods have spin only where it found one. Wavenumbers are with the slab held still, so by the reduced mass the stretch of a bond to one of its atoms is too low, by up to about half where that atom is much the lighter. Reactants and products are each at their lowest found, and apart, from runs that aren't among those timed here. Atoms count as bonded within 1.22 times the sum of their covalent radii plus 0.1 Å, and hollows of different stacking aren't told apart.", "search": "The learned potential PET-MAD began 18 scans and 40 guesses with the bonds half made, and refined the lowest, which it also tried at 24 other places. Another learned potential climbed from 32 copies of the lowest tops. DFT tried 3 of the lowest paths, and a lower one may exist. Moves between sites and conformers are taken to be faster than the step. One calculator jumped between all these structures, which is the likely cause of any warning on its trajectory's energy.", "known_errors": ["Against 15 barriers of small molecules on Ru, Rh, Ir and NiAl, derived from measurements (three are those of functionals that match molecular beams, one of them RPBE), the mean absolute error was 0.41 eV (46% of the mean size) in rev-vdW-DF2, 0.50 (55%) in r²SCAN+rVV10, 0.35 (39%) in optB88-vdW and 0.16 (18%) in RPBE. On average rev-vdW-DF2 put the 7 from the gas 0.56 eV (77%) too low, the 5 splittings on the surface 0.29 eV (31%) too low and the 3 recombinations 0.28 eV (22%) too high. In rev-vdW-DF2, 29 differences between them of over 0.2 eV (0.87 on average) were 58% off, and 86% had the right sign. So rev-vdW-DF2 missed our pass mark (0.2 eV and 25%, with differences under 50% off and 85% right in sign). RPBE met it. Trends between faces are barely tested. No measured case had a halogen, a precursor or a large ligand, or was on Mo or a silicide.", "In all 26 whole reactions that were checked against tabulated enthalpies (of metal halides, carbonyls and RuO₄), all four methods put the way from the gaseous precursor to the film too far uphill, by a mean 1.6 to 1.9 eV a molecule (47% to 57% of the mean size). Their spread doesn't show this error, and how it's shared among the steps is unknown.", "A random 162 steps were searched again on PET-MAD alone, about three times as hard and from another seed. In rev-vdW-DF2 its top was over 0.1 eV lower (about 14% of a typical barrier) in 24, and that much higher in 11. Only 10 of the lower ones were converged saddles that lead to the products, and those were at most 0.5 eV lower.", "As a test of the program alone, VASP made r²SCAN+rVV10 single points on the same structures for 1099 steps of smaller fragments without spin. Its barriers differed from our DFT code's by a mean 0.004 eV (0.6% of their mean size), and by at most 0.03."], "outcome": "The top is a saddle that was converged on DFT's forces, with a negative curvature along its mode. DFT relaxations from its two sides gave the structures before and after it. Those could stop at 0.05 eV/Å, so either may be a shelf and no true minimum.", "top_above_the_reactants_eV": {"rev-vdW-DF2": 0.76, "r²SCAN+rVV10": 0.83, "optB88-vdW": 0.73, "RPBE": 0.81, "range": "0.10 eV, 13% of their mean size (0.10 eV without RPBE)"}, "reaction_energy_eV": {"rev-vdW-DF2": 0.74, "r²SCAN+rVV10": 0.78, "optB88-vdW": 0.71, "RPBE": 0.64, "range": "0.14 eV, 20% of their mean size (0.07 eV without RPBE)", "signs": "agree"}, "rates": {"about": "By transition-state theory, at kT/h over the highest in free energy of the top and the two sides, with no tunnelling, diffusion or count of equivalent paths. Where two fragments meet, a constant is per site, and is to be multiplied by both coverages. The adsorbate's atoms vibrate harmonically on a rigid slab, with imaginary modes and those under 50 cm⁻¹ raised to that, which understates the entropy of what is loosely bound.", "°C": [200, 300, 400], "forward": {"rev-vdW-DF2_zero_point_change_to_the_top_eV": -0.01, "rev-vdW-DF2_prefactor_over_the_top_at_300_°C_per_s": "2.7e+12", "log10_rate_constant_per_s": {"rev-vdW-DF2": [4.5, 5.9, 6.9], "r²SCAN+rVV10": [3.7, 5.3, 6.3], "optB88-vdW": [4.8, 6.1, 7.1], "RPBE": [3.9, 5.4, 6.5], "range": [1.1, 0.8, 0.8], "range_without_RPBE": [1.1, 0.8, 0.8]}}, "backward": {"rev-vdW-DF2_zero_point_change_to_the_top_eV": 0.01, "rev-vdW-DF2_prefactor_over_the_top_at_300_°C_per_s": "9.2e+11", "log10_rate_constant_per_s": {"rev-vdW-DF2": [11.8, 11.8, 11.8], "r²SCAN+rVV10": [11.3, 11.4, 11.5], "optB88-vdW": [11.7, 11.7, 11.8], "RPBE": [10.1, 10.4, 10.6], "range": [1.7, 1.4, 1.2], "range_without_RPBE": [0.5, 0.4, 0.3]}}}, "in_rev-vdW-DF2": {"apart": {"Hf(NH)I*": "Hf to 4 Hf and 1 N; I to 1 Hf; N to 1 Hf", "Hf(NH)*": "Hf to 4 Hf and 1 N; N to 1 Hf", "I*": "I to 1 Hf"}, "along_the_path": {"before": {"eV_against_the_top_on_the_structures_mesh": -0.75, "parting_Hf1–I2_Å": 2.88, "bonded": "Hf to 4 Hf and 1 N; I to 1 Hf; N to 1 Hf"}, "top": {"eV_against_the_top_on_the_structures_mesh": 0.0, "parting_Hf1–I2_Å": 4.71, "bonded": "Hf to 4 Hf and 1 N; I to 2 Hf; N to 1 Hf"}, "after": {"eV_against_the_top_on_the_structures_mesh": -0.01, "parting_Hf1–I2_Å": 4.79, "bonded": "Hf to 4 Hf and 1 N; I to 2 Hf; N to 1 Hf"}}, "at_the_top": {"bonds_to_the_slab_Å": {"Hf1–N(s)": [2.11], "Hf1–Hf(s)": [3.06, 3.14, 3.19, 3.23], "I2–Hf(s)": [3.01, 3.52], "N3–Hf(s)": [2.13]}, "own_bonds_Å": {"Hf1–N3": 1.94, "N3–H4": 1.03}, "bader_charge_e": -0.77, "bader_charges_e": {"Hf1": 0.97, "I2": -0.67, "N3": -1.46, "H4": 0.38}, "work_function_eV": {"clean": 2.87, "with_it": 3.58}, "d_band_centre_of_the_bonded_atoms_when_clean_eV": 1.44, "largest_move_of_a_slab_atom_Å": 0.2, "wavenumbers_cm-1": "8i 47 60 84 99 150 172 371 407 531 664 3359", "structure_Å": "Hf1 0.00 0.00 2.10; I2 4.56 0.95 2.76; N3 -1.75 0.84 2.16; H4 -2.52 0.91 2.84; Hf(s) 1.07 2.01 -0.06; Hf(s) 2.09 -1.08 -0.10; Hf(s) -2.05 0.99 0.06; Hf(s) -1.00 -2.14 -0.05; N(s) 0.01 -0.05 -0.01; Hf(s) 4.09 2.96 -0.09; Hf(s) 5.07 -0.04 -0.03"}}, "run_times": ["a search for a fragment's poses with the learned potential PET-MAD (84 atoms): 367 s on 16 vCPUs (AMD EPYC).", "a search for a step's saddles with the learned potential PET-MAD (84 atoms): 716 s on 16 vCPUs (AMD EPYC).", "rev-vdW-DF2 search for a saddle and its ends in our DFT code, with the learned potential PET-MAD choosing the steps (84 atoms): 838 s on 16 vCPUs (AMD EPYC).", "rev-vdW-DF2 relaxation of a slab in our DFT code (80 atoms): 41 s on 16 vCPUs (AMD EPYC).", "rev-vdW-DF2 single point on a slab in our DFT code, with a search for lower electronic states, 3 runs (80 to 84 atoms): 29 to 565 s each on 16 vCPUs (AMD EPYC).", "r²SCAN+rVV10 single point on a slab in our DFT code, with a search for lower electronic states, 2 runs (80 to 84 atoms): 394 to 399 s each on 16 vCPUs (Intel Xeon).", "optB88-vdW single point on a slab in our DFT code, with a search for lower electronic states, 2 runs (80 to 84 atoms): 60 to 164 s each on 16 vCPUs (AMD EPYC, Intel Xeon).", "RPBE single point on a slab in our DFT code, with a search for lower electronic states, 2 runs (80 to 84 atoms): 51 to 144 s each on 16 vCPUs (AMD EPYC, Intel Xeon).", "searches for saddles and their ends with a learned potential, and not DFT (84 atoms): 25 s on one shared H100.", "rev-vdW-DF2 force constants of an adsorbate by finite differences in our DFT code (84 atoms): 316 s on 16 vCPUs (AMD EPYC)."]}